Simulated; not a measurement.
{"formula": "Tl2CdI2Cl2", "space_group": "I4/mmm", "property": "spin–orbit splittings at the band edges", "method": {"name": "r²SCAN with spin–orbit coupling", "program": "dft", "known_error": "In our tests on 11 semiconductors with no atom heavier than tellurium, r²SCAN's split-off energies were typically 5% under the measured ones (in Carrier and Wei, arXiv:cond-mat/0403409), while its gaps are usually too narrow, and its spin splittings have had only one test against measurement (Sakano et al., arXiv:1205.3005)."}, "notes": ["The bands, and so the gap, were made self-consistent with spin–orbit coupling, with no atom moved.", "The crystal has an inversion, which with time reversal keeps every level twofold, so no band's spins are split.", "Coordinates of k are in the reciprocal axes of the conventional cell.", "The remaining notes are on the crystal's structure and ground state.", "Without spin–orbit coupling, the gap in r²SCAN+rVV10 of a halide of Tl or Pb is typically about 10% too narrow.", "With spin–orbit coupling a gap in r²SCAN+rVV10 is usually too narrow, so it needn't be nearer the real one than the gap without."], "values": {"r²SCAN_gap_without_the_coupling_eV": 2.49, "r²SCAN_gap_with_the_coupling_eV": 2.29, "valence_top_at": "near k = (0.39, 0, 0.94)", "conduction_bottom_at": "Γ", "valence_spin_splitting_meV": 0, "valence_spin_splitting_coefficient_α_eV_Å": 0, "conduction_spin_splitting_meV": 0, "conduction_spin_splitting_coefficient_α_eV_Å": 0}, "structure": {"cell": {"a": 5.161, "c": 17.365}, "sites": [["Tl", "4e", 0, 0, 0.3692], ["Cd", "2a", 0, 0, 0], ["I", "4e", 0, 0, 0.17], ["Cl", "4c", 0, 0.5, 0]], "relaxed_in": "r²SCAN+rVV10", "starting_structure": "a calculated one from the Alexandria database"}, "ground_state": {"method": "r²SCAN+rVV10", "program": "dft", "energy_above_hull_meV_per_atom": 15, "magnetic_order": "none"}, "notes_on_the_results": {"notes": ["Without the coupling, neither edge is a threefold level that lies clear of the other bands, so no split-off energy is given."]}, "run_times": {"this_property": ["r²SCAN single point, 2 runs (7 atoms): 6 s (147 k-points) and 13 s (75 k-points) on 4 vCPUs.", "r²SCAN single point with band energies, 2 runs (7 atoms, 75 k-points): 6 s (bands at 17 k-points) and 9 s (bands at 50 k-points) on 4 vCPUs (AMD EPYC).", "r²SCAN+SOC single point with band energies (7 atoms, 75 k-points, with a search for the band edges over many further k-points): 17 s on 16 vCPUs (Intel Xeon).", "Together these used 6.8 vCPU-minutes."]}}